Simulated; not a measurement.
{"formula": "CaLa2Bi3", "space_group": "Immm", "property": "orbital make-up of the electronic states", "method": {"name": "r²SCAN+rVV10, with Löwdin's projections of the states", "program": "our DFT code", "known_error": "In our tests on 61 crystals, our DFT code and VASP agreed within 0.05 eV on a centre and 1 point on a share nine times in ten, but another choice of orbitals often changes a share by 10 to 60% of itself, and typically moves a centre by 0.1 eV, or by 0.3 for an early metal's d and 0.7 for a metal's p."}, "notes": ["Our DFT code projects the states on free atoms' orbitals, made orthogonal by Löwdin's method, and our own script averages over energy, so counts and shares are approximate.", "A shell's centre is the mean energy of the middle 80% of its filled states, over all its element's atoms, and its marks are the means around their 10% and 90% points. Its count includes its share of the bonds, so a formally empty shell has one too.", "Energies are from the Fermi level, and states are counted down to −12 eV, or −17 for La 5d, Bi 6s and Bi 6p. A shell may have gaps between its marks, so its centre is a mean and needn't be a level. Weight in a distant band can pull a mark far out, and the centre too.", "Densities of states are of both spins, and are converged to about 5%, except beside narrow peaks and in dips. Those at the Fermi level are averaged over about 0.1 eV, so beside a steep edge they take in its tail.", "The rest of the states lies in shells that aren't named, such as most elements' outer s, or in no orbital, as between the atoms. Most metals' empty p shells aren't projected on, so their neighbours' counts and shares take in part of that weight.", "The empty d shell of Ca is projected on for the shares, and not for the counts.", "The d shells of Ca and La are wide enough to take in part of the neighbours' states, so their weight in the filled states and at the Fermi level can be too high.", "The f shell of La is empty in the free atom, so its count is mixed in from other states, and its weight in the filled states and at the Fermi level depends much on the projection.", "These states are calculated without spin–orbit coupling, which would split Bi 6p."], "caution": "The crystal's structure or ground state is in some doubt; see the notes after the results.", "structure": {"cell": {"a": 4.671, "b": 6.588, "c": 13.934}, "sites": [["Ca", "2a", 0, 0, 0], ["La", "4i", 0, 0, 0.3337], ["Bi", "2d", 0.5, 0, 0.5], ["Bi", "4j", 0.5, 0, 0.1674]], "relaxed_in": "r²SCAN+rVV10", "starting_structure": "a calculated one from the Alexandria database"}, "values": {"filled_shells": {"La 5d": {"electrons_per_atom": 2.0, "centre_eV": null, "lower_mark_eV": null, "upper_mark_eV": -0.4}, "La 4f": {"electrons_per_atom": 0.1, "centre_eV": -0.63, "lower_mark_eV": -3.2, "upper_mark_eV": -0.1}, "Bi 6s": {"electrons_per_atom": 1.7, "centre_eV": -9.75, "lower_mark_eV": -10.1, "upper_mark_eV": -9.5}, "Bi 6p": {"electrons_per_atom": 4.0, "centre_eV": -1.15, "lower_mark_eV": -2.3, "upper_mark_eV": -0.3}}, "states_at_the_fermi_level_per_eV_per_atom": 0.73, "mean_states_per_eV_per_atom_in_ranges_from_the_fermi_level": {"−1.5 to 0 eV": 1.28, "−0.3 to 0 eV": 0.96, "0 to 0.3 eV": 0.41, "0 to 1.5 eV": 0.17}, "shares_at_the_fermi_level_percent": {"Bi 6p": 71, "La 5d": 13, "Ca 3d": 7, "La 4f": 7, "the rest": 2}, "states_at_the_fermi_level_per_eV_per_atom_of_its_element": {"Ca 3d": 0.32, "La 5d": 0.27, "La 4f": 0.15, "Bi 6s": 0.004, "Bi 6p": 1.03}}, "ground_state": {"method": "r²SCAN+rVV10", "program": "our DFT code", "energy_above_hull_meV_per_atom": 82, "magnetic_order": "none"}, "notes_on_the_results": {"notes": ["Part of La 5d lies far down, among the s bands, which pull its lower mark down to −7.2 eV, and can pull its centre too, which comes out at −1.51 eV, so neither is given as a value.", "Within 1.5 eV of the Fermi level the density of states, per eV and atom and averaged over about 0.1 eV, is highest (2.00) at −1.10 eV. It stays above half of that from −1.33 to −0.18 eV. Within 1.5 eV of the Fermi level it is lowest (0.016) at +0.80 eV.", "The remaining notes are on the crystal's structure and ground state.", "Spin–orbit coupling takes the ground state's density of states at the Fermi level from 0.73 to 0.44 per eV per atom. So large a change may come from a sharp peak, and is then unreliable."]}, "run_times": {"this_property": ["Our DFT code, r²SCAN+rVV10 single point with density of states, 2 runs (6 atoms, 8×8×8 k-mesh, 15×15×15 k-mesh for the density of states): 37 to 44 s each on 16 vCPUs (AMD EPYC).", "Of these, the runs added for the analysis of the shells (methods run: r²SCAN+rVV10) used 12 vCPU-minutes.", "Of these, the runs added for the analysis of the Fermi level (methods run: r²SCAN+rVV10) used 9.9 vCPU-minutes.", "A calculation may also rest on runs that weren't added for it."]}}